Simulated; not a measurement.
{"formula": "In2Cr2F7", "space_group": "Cmmm", "property": "magnetic ground state among collinear orders", "method": {"name": "r²SCAN+U+rVV10 (U = 1 eV on Cr)", "program": "dft", "known_error": "On oxides and halides with a U in our tests, it told rightly whether a magnet has a net moment or is an antiferromagnet in 158 of 184, missed measured ordered moments by 0.3 μB on average, and gave an order to 10 of 11 that really have none. Its competing phases and elements may have used any of our builds. Put on one zero, their energies agreed within 0.13 meV per atom in nine of ten, but about one magnetic run in fifty ended in another state."}, "notes": ["The moments are spins alone, and a site's is that within a sphere whose radius is about 0.4 of its atom's shortest bond."], "caution": "Some of these results are doubtful; see the notes after them.", "structure": {"cell": {"a": 6.409, "b": 8.659, "c": 5.43}, "sites": [["In", "4g", 0.2762, 0, 0], ["Cr", "4j", 0, 0.2415, 0.5], ["F", "2c", 0.5, 0, 0.5], ["F", "4k", 0, 0, 0.2465], ["F", "8m", 0.25, 0.25, 0.2621]], "relaxed_in": "r²SCAN+U+rVV10 (U = 1 eV on Cr)", "starting_structure": "a calculated one from the Alexandria database"}, "values": {"magnetic_order": "antiferromagnetic", "kind_of_order_is_decided_in_this_method": true, "net_moment_μB_per_formula_unit": 0.0, "site_moments_μB": {"Cr": [3.21, -3.21]}, "list_of_orders": [{"order": "the ground state's order (spins opposed in all of the Cr–Cr pairs at 3.21 Å, all at 4.17 Å, all at 4.49 Å, none at 5.39 Å and all at 5.43 Å)", "energy_meV_per_magnetic_atom": -12.9}, {"order": "spins opposed in all of the Cr–Cr pairs at 3.21 Å, all at 4.17 Å, all at 4.49 Å, none at 5.39 Å and none at 5.43 Å", "energy_meV_per_magnetic_atom": -11.3}, {"order": "spins opposed in half of the Cr–Cr pairs at 3.21 Å, none at 4.17 Å, all at 4.49 Å, half at 5.39 Å and none at 5.43 Å", "energy_meV_per_magnetic_atom": -10.4}, {"order": "spins opposed in half of the Cr–Cr pairs at 3.21 Å, none at 4.17 Å, all at 4.49 Å, half at 5.39 Å and all at 5.43 Å", "energy_meV_per_magnetic_atom": -9.9}, {"order": "parallel spins", "energy_meV_per_magnetic_atom": 0}]}, "ground_state": {"method": "r²SCAN+U+rVV10", "program": "dft", "energy_above_hull_meV_per_atom": 198}, "notes_on_the_results": {"notes": ["By their coarse meshes of k-points, the list's energies can be several meV off.", "Spins are opposed in all of the Cr–Cr pairs at 3.21 Å and in all at 4.18 Å. The pairs that F bridges at over 140° are Cr–F–Cr at 4.48 Å (180°), all opposed.", "This is the lowest state found from 12 collinear starts. The list's distances and energies, per Cr, are from rougher runs with fewer k-points, on the structure relaxed from parallel spins. With the two compared states relaxed and with the full k-points, this state lies 13.0 meV per Cr below parallel spins. The list leaves out further states, from −7.8 up.", "The electrons with a U may settle in several states, and this is the lowest that a search found in this cell.", "The crystal comes out as a metal with its U, which suits insulators: a U favours moments, and an order of charges or orbitals that would open a gap can be missed."]}}